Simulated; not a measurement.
{"formula": "Sc4HfRu", "space_group": "P4/mmm", "property": "orbital make-up of the electronic states", "method": {"name": "r²SCAN, with Löwdin's projections of the states", "program": "our DFT code", "known_error": "In our tests on 61 crystals, our DFT code and VASP agreed within 0.05 eV on a centre and 1 point on a share nine times in ten, but another choice of orbitals often changes a share by 10 to 60% of itself, and typically moves a centre by 0.1 eV, or by 0.3 for an early metal's d and 0.7 for a metal's p."}, "notes": ["Our DFT code projects the states on free atoms' orbitals, made orthogonal by Löwdin's method, and our own script averages over energy, so counts and shares are approximate.", "A shell's centre is the mean energy of the middle 80% of its filled states, over all its element's atoms, and its marks are the means around their 10% and 90% points. Its count includes its share of the bonds, so a formally empty shell has one too.", "Energies are from the Fermi level, and states are counted down to −12 eV, or −17 for Sc 3d and Hf 5d. A shell may have gaps between its marks, so its centre is a mean and needn't be a level. Weight in a distant band can pull a mark far out, and the centre too.", "Densities of states are of both spins, and are converged to about 5%, except beside narrow peaks and in dips. Those at the Fermi level are averaged over about 0.1 eV, so beside a steep edge they take in its tail.", "The rest of the states lies in shells that aren't named, such as most elements' outer s, or in no orbital, as between the atoms. Most metals' empty p shells aren't projected on, so their neighbours' counts and shares take in part of that weight.", "The d shell of Sc is wide enough to take in part of the neighbours' states, so its weight in the filled states and at the Fermi level can be too high.", "These states are calculated without spin–orbit coupling, which would split Hf 5d."], "structure": {"cell": {"a": 3.233, "c": 12.585}, "sites": [["Sc", "2g", 0, 0, 0.3796], ["Sc", "2h", 0.5, 0.5, 0.1719], ["Hf", "1a", 0, 0, 0], ["Ru", "1d", 0.5, 0.5, 0.5]], "relaxed_in": "r²SCAN", "starting_structure": "a calculated one from the Alexandria database"}, "values": {"filled_shells": {"Sc 3d": {"electrons_per_atom": 1.8, "centre_eV": -1.36, "lower_mark_eV": -3.0, "upper_mark_eV": -0.2}, "Hf 5d": {"electrons_per_atom": 3.2, "centre_eV": -1.16, "lower_mark_eV": -2.5, "upper_mark_eV": -0.3}, "Ru 4d": {"electrons_per_atom": 7.5, "centre_eV": -2.27, "lower_mark_eV": -3.3, "upper_mark_eV": -1.2}}, "states_at_the_fermi_level_per_eV_per_atom": 0.91, "mean_states_per_eV_per_atom_in_ranges_from_the_fermi_level": {"−1.5 to 0 eV": 0.98, "−0.3 to 0 eV": 0.97, "0 to 0.3 eV": 0.82, "0 to 1.5 eV": 1.17}, "shares_at_the_fermi_level_percent": {"Sc 3d": 57, "Hf 5d": 19, "Ru 4d": 2, "the rest": 22}, "states_at_the_fermi_level_per_eV_per_atom_of_its_element": {"Sc 3d": 0.78, "Hf 5d": 1.06, "Ru 4d": 0.099}}, "ground_state": {"method": "r²SCAN", "program": "our DFT code", "energy_above_hull_meV_per_atom": 79, "magnetic_order": "none"}, "notes_on_the_results": {"notes": ["Within 1.5 eV of the Fermi level the density of states, per eV and atom and averaged over about 0.1 eV, is highest (1.57) at +0.70 eV. Within 1.5 eV of the Fermi level it is lowest (0.78) at −0.30 eV."]}, "run_times": {"this_property": ["Our DFT code, r²SCAN single point with density of states (6 atoms, 363 k-points, 2,400-point k-mesh for the density of states): 32 s on 4 vCPUs (AMD EPYC)."]}}